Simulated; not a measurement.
{"formula": "Sc4NiSi8", "space_group": "Pmm2", "property": "plasma frequency and Fermi velocity", "method": {"name": "r²SCAN", "program": "The DFT code and BoltzTraP2 26.3.1", "known_error": "In our tests on 28 metals, its plasma frequencies missed the measured ones by 13% in the median and were mostly too high, most of all in the magnets Fe and FeSn, at 1.7 and 2.6 times the measured."}, "notes": ["BoltzTraP2 interpolated the bands from 1183 irreducible k-points. The sums over the Fermi surface are at 300 K, without spin–orbit coupling. The plasma frequency is Drude's, unscreened. All electrons are taken to have one mean free path λ, which isn't calculated. Correlations that make electrons heavier are left out."], "values": {"plasma_frequency_eV": 4.17, "rms_fermi_velocity_1e5_m_per_s": 6.48, "resistivity_times_mean_free_path_1e-16_ohm_m2": 19.5, "lowest_plasma_frequency_eV": 1.99, "highest_plasma_frequency_eV": 5.22, "resistivity_times_mean_free_path_along_best_axis_1e-16_ohm_m2": 12.5, "resistivity_times_mean_free_path_along_worst_axis_1e-16_ohm_m2": 74.9}, "structure": {"cell": {"a": 3.717, "b": 3.776, "c": 15.037}, "sites": [["Sc", "1a", 0, 0, 0], ["Sc", "1b", 0, 0.5, 0.4897], ["Sc", "1c", 0.5, 0, 0.2033], ["Sc", "1d", 0.5, 0.5, 0.7008], ["Ni", "1a", 0, 0, 0.7816], ["Si", "1a", 0, 0, 0.3473], ["Si", "1a", 0, 0, 0.6353], ["Si", "1b", 0, 0.5, 0.1534], ["Si", "1b", 0, 0.5, 0.8615], ["Si", "1c", 0.5, 0, 0.5399], ["Si", "1c", 0.5, 0, 0.8626], ["Si", "1d", 0.5, 0.5, 0.0557], ["Si", "1d", 0.5, 0.5, 0.345]], "relaxed_in": "r²SCAN", "starting_structure": "a calculated one from the Alexandria database"}, "ground_state": {"method": "r²SCAN", "program": "dft", "energy_above_hull_meV_per_atom": 69, "magnetic_order": "none"}, "notes_on_the_results": {"notes": ["The plasma frequency is 5.22 eV along a, 4.58 along b and 1.99 along c, with a root mean square of 4.17. On their own k-mesh, these sums have 0.26 states per eV and atom at the Fermi level.", "The resistivity times λ is 12.5 × 10⁻¹⁶ Ω m² along a, 16.5 along b and 74.9 along c, with a harmonic mean of 19.5."]}, "run_times": {"this_property": ["r²SCAN single point with band energies, 7 runs (13 atoms, 224 k-points): from 12 s (bands at 84 k-points) to 38 s (bands at 1,183 k-points) on 16 vCPUs (AMD EPYC), summing to 2.5 min.", "BoltzTraP2, band interpolation and Boltzmann transport, 4 runs (13 atoms, 6 bands): from 4 s (474 irreducible k-points) to 10 s (1,183 irreducible k-points) on 4 vCPUs (AMD EPYC), summing to 24 s.", "Together these used 42 vCPU-minutes."]}}